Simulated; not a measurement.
{"formula": "RbAgMn2Br6", "space_group": "C2/c", "property": "Bader charges", "method": {"name": "r²SCAN+U+rVV10 (U = 1.7 eV on Mn), with Bader's analysis of the density", "program": "our DFT code", "known_error": "In our tests on over 100 crystals, our DFT code's and VASP's mean charges of an element differed by 0.01 e in the median, and by about 0.3 e at most, in perchlorates, where our DFT code's match a calculation with all the electrons."}, "notes": ["Sites are numbered by element in the order of the structure's list, and are given only where an element's atoms differ by 0.05 e or more.", "A Bader charge is not an oxidation state: in a salt it's usually smaller, and in an alloy it also counts how the atoms share the space.", "Our own script averages the atoms' charges, and gives any maximum of the density on a bond between two like atoms of a non-metal or metalloid to those atoms.", "The remaining notes are on the crystal's structure and ground state.", "In our tests on five chlorides and bromides, the gap in r²SCAN with a U was up to 1.5 eV too narrow.", "r²SCAN+U+rVV10 can choose the wrong magnetic order, or give one to a crystal that really has none."], "caution": "The crystal's structure or ground state is in some doubt; see the notes after the results.", "structure": {"cell": {"a": 14.478, "b": 12.43, "c": 7.885, "beta": 111.8}, "sites": [["Rb", "4e", 0, 0.1614, 0.25], ["Ag", "4e", 0, 0.8121, 0.25], ["Mn", "8f", 0.1871, 0.4387, 0.2142], ["Br", "8f", 0.1269, 0.0511, 0.6584], ["Br", "8f", 0.139, 0.2657, 0.0452], ["Br", "8f", 0.1235, 0.4113, 0.4771]], "relaxed_in": "r²SCAN+U+rVV10 (U = 1.7 eV on Mn)", "starting_structure": "a calculated one from the Alexandria database"}, "values": {"mean_charges_e": {"Rb": 0.84, "Ag": 0.5, "Mn": 1.32, "Br": -0.66}, "charges_of_unlike_sites_e": {"Br1": -0.67, "Br2": -0.64, "Br3": -0.69}, "mean_basin_volumes_Å3": {"Rb": 26.8, "Ag": 24.4, "Mn": 15.5, "Br": 40.2}}, "ground_state": {"method": "r²SCAN+U+rVV10", "program": "our DFT code", "energy_above_hull_meV_per_atom": 103, "magnetic_order": "antiferromagnetic"}, "notes_on_the_results": {"notes": ["The remaining notes are on the crystal's structure and ground state.", "The crystal's relaxation moved far from the starting structure."]}, "run_times": {"this_property": ["Our DFT code, r²SCAN+U+rVV10 single point with Bader charges (20 atoms, 60 k-points, spin-polarised): 1.8 min on 16 vCPUs (Intel Xeon)."]}}